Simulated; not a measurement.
{"formula": "EuBiSb", "space_group": "Cmcm", "property": "Bader charges", "method": {"name": "r²SCAN+rVV10, with Bader's analysis of the density", "program": "our DFT code", "known_error": "In our tests on over 100 crystals, our DFT code's and VASP's mean charges of an element differed by 0.01 e in the median, and by about 0.3 e at most, in perchlorates, where our DFT code's match a calculation with all the electrons."}, "notes": ["A Bader charge is not an oxidation state: in a salt it's usually smaller, and in an alloy it also counts how the atoms share the space.", "Our own script averages the atoms' charges, and gives any maximum of the density on a bond between two like atoms of a non-metal or metalloid to those atoms.", "Electrons between the atoms, as in an electride, count as an atom's unless the density has a maximum there.", "The values leave out spin–orbit coupling.", "The remaining notes are on the crystal's structure and ground state.", "r²SCAN can make the volume of a compound of divalent Eu 5% too small."], "caution": "The crystal's structure or ground state is in some doubt; see the notes after the results.", "structure": {"cell": {"a": 4.705, "b": 17.167, "c": 4.443}, "sites": [["Eu", "4c", 0, 0.0991, 0.25], ["Bi", "4c", 0, 0.7454, 0.25], ["Sb", "4c", 0, 0.4402, 0.25]], "relaxed_in": "r²SCAN+rVV10", "starting_structure": "a calculated one, made by putting other elements into a structure from the Materials Project or the Crystallography Open Database and relaxing it with the learned potential PET-OMat"}, "values": {"mean_charges_e": {"Eu": 1.28, "Bi": -0.48, "Sb": -0.8}, "mean_basin_volumes_Å3": {"Eu": 21.1, "Bi": 33.8, "Sb": 34.8}}, "ground_state": {"method": "r²SCAN+rVV10", "program": "our DFT code", "energy_above_hull_meV_per_atom": 0, "magnetic_order": "antiferromagnetic"}, "notes_on_the_results": {"notes": ["The remaining notes are on the crystal's structure and ground state.", "r²SCAN puts europium's filled 4f states too high, which often closes a gap. In that functional the crystal's electrons nearly fill whole bands, so the real one may well be a semiconductor.", "r²SCAN+rVV10 can choose the wrong magnetic order in a metal."]}, "run_times": {"this_property": ["Our DFT code, r²SCAN+rVV10 single point with Bader charges (12 atoms, 288 k-points, spin-polarised): 61 s on 16 vCPUs (Intel Xeon)."]}}